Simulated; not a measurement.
{"formula": "Sc5ZrCo6", "space_group": "Cmmm", "property": "plasma frequency and Fermi velocity", "method": {"name": "r²SCAN", "program": "The DFT code and BoltzTraP2 26.3.1", "known_error": "In our tests on 28 metals, its plasma frequencies missed the measured ones by 13% in the median and were mostly too high, most of all in the magnets Fe and FeSn, at 1.7 and 2.6 times the measured."}, "notes": ["BoltzTraP2 interpolated the bands from 192 irreducible k-points. The sums over the Fermi surface are at 300 K, without spin–orbit coupling. The plasma frequency is Drude's, unscreened. All electrons are taken to have one mean free path λ, which isn't calculated. Correlations that make electrons heavier are left out.", "These are the figures of the magnetic order that is given, and can change much with that order.", "The remaining notes are on the crystal's structure and ground state.", "r²SCAN can give a metal moments that are too large, or that the real one lacks, and can choose the wrong order."], "structure": {"cell": {"a": 4.455, "b": 13.361, "c": 6.301}, "sites": [["Sc", "2a", 0, 0, 0], ["Sc", "4i", 0, 0.3332, 0], ["Sc", "4j", 0, 0.3314, 0.5], ["Zr", "2d", 0, 0, 0.5], ["Co", "4l", 0, 0.5, 0.2541], ["Co", "8n", 0, 0.1651, 0.2509]], "relaxed_in": "r²SCAN", "starting_structure": "a calculated one from the Alexandria database"}, "values": {"plasma_frequency_eV": 4.29, "rms_fermi_velocity_1e5_m_per_s": 5.56, "resistivity_times_mean_free_path_1e-16_ohm_m2": 15.4, "lowest_plasma_frequency_eV": 4.07, "highest_plasma_frequency_eV": 4.5, "resistivity_times_mean_free_path_along_best_axis_1e-16_ohm_m2": 14.1, "resistivity_times_mean_free_path_along_worst_axis_1e-16_ohm_m2": 17.0, "spin_polarisation_of_current_percent": 44}, "ground_state": {"method": "r²SCAN", "program": "dft", "energy_above_hull_meV_per_atom": 0, "magnetic_order": "ferromagnetic"}, "notes_on_the_results": {"notes": ["The plasma frequency is 4.50 eV along c, 4.28 along a and 4.07 along b, with a root mean square of 4.29.", "The resistivity times λ is 14.1 × 10⁻¹⁶ Ω m² along c, 15.3 along a and 17.0 along b, with a harmonic mean of 15.4.", "The mean plasma frequency is 3.64 eV for the majority spin and 2.27 eV for the minority spin, which add in squares. In these sums the two spins have 0.23 and 0.13 states per eV and atom, with root-mean-square velocities of 5.86 and 4.95 × 10⁵ m/s. With one relaxation time, the current's spin polarisation is 44%, in favour of the majority spin."]}, "run_times": {"this_property": ["r²SCAN single point with band energies, 3 runs (12 atoms, 576 k-points, spin-polarised): from 27 s (bands at 83 k-points) to 55 s (bands at 320 k-points) on 16 vCPUs (AMD EPYC), summing to 1.9 min.", "BoltzTraP2, band interpolation and Boltzmann transport, 2 runs (12 atoms): 6 s (13 bands, 83 irreducible k-points) and 11 s (15 bands, 192 irreducible k-points) on 4 vCPUs (AMD EPYC).", "Together these used 32 vCPU-minutes."]}}